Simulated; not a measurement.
{"formula": "TlS3Br", "space_group": "P-1", "property": "refractive index and optical absorption", "method": {"name": "r²SCAN+rVV10 by independent particles, moved to HSE06's gap, without excitons, local fields, phonons or spin–orbit coupling", "program": "dft", "known_error": "In our tests on 54 crystals with direct gaps over 1.2 eV, it missed the refractive index measured below the gap by 3% on average, while Abbe numbers were about a quarter too high, and absorption near the edge was often only half the measured."}, "notes": ["Local fields would lower the index and the absorption most for light polarised perpendicular to its layers. In our tests on four layered semiconductors, that index less the one within the layers was 0.2 to 0.6 too high, so a large birefringence may be half the real one, and a small one many times too small or of the wrong sign. If p, d or f levels of Tl form a band edge, spin–orbit coupling mixes them, which can brighten a weak or forbidden transition, though not one that parity forbids, and can shrink the spread between polarisations.", "The onsets share the error of HSE06's gap. In our tests on 150 semiconductors to which it gave 1 to 4 eV, HSE06 missed the measured gap by 0.3 eV on average, and was up to about 1 eV too narrow in ionic ones.", "In our tests on five halides of Tl or Pb, HSE06's gap with the coupling was 0.4 to 1.0 eV narrower than the measured one.", "Coordinates of k are in the reciprocal axes of the conventional cell.", "The remaining notes are on the crystal's structure and ground state.", "Without spin–orbit coupling, the gap in r²SCAN+rVV10 of a halide of Tl or Pb is typically about 10% too narrow."], "caution": "The crystal's structure or ground state is in some doubt; see the notes after the results.", "values": {"refractive_index_at_long_wavelengths": 2.31, "electronic_permittivity": 5.33, "refractive_index_at_589_nm": 2.47, "refractive_index_at_589_nm_by_polarisation": {"at 34° from b": 2.31, "at 30° from c": 2.34, "along a": 2.73}, "birefringence_at_long_wavelengths": 0.349, "birefringence_at_589_nm": 0.425, "abbe_number": null, "onset_of_direct_absorption_at_1_per_μm_eV": 2.72, "onset_above_band_gap_eV": 0.34, "onset_of_direct_absorption_at_10_per_μm_eV": 3.25, "direct_absorption_at_589_nm_per_μm": 0, "efficiency_of_an_ideal_solar_cell_0.5_μm_thick_by_direct_absorption_percent": 8.1}, "structure": {"cell": {"a": 4.392, "b": 4.667, "c": 14.084, "alpha": 95.44, "beta": 82.48, "gamma": 90.75}, "sites": [["Tl", "2i", 0.2984, 0.2124, 0.3699], ["S", "2i", 0.2335, 0.6535, 0.0796], ["S", "2i", 0.1201, 1.0691, 0.8637], ["S", "2i", 0.5232, 0.6634, 0.1846], ["Br", "2i", 0.2099, 0.2734, 0.5935]], "relaxed_in": "r²SCAN+rVV10", "starting_structure": "a calculated one from the Alexandria database"}, "ground_state": {"method": "r²SCAN+rVV10", "program": "dft", "energy_above_hull_meV_per_atom": 35, "magnetic_order": "none"}, "notes_on_the_results": {"notes": ["Every transition is moved up by 0.60 eV, which makes the least direct gap 2.53 eV, as in HSE06. The band gap in HSE06 is 2.39 eV, and without phonons nothing is absorbed between the two.", "The transition across r²SCAN+rVV10's least direct gap, at a point near k = (0.46, 0, 0.24), is weak: its Kane energy 2|p|²/m is 0.07 eV, as a mean over polarisations. The first transition at that point whose mean Kane energy is 1 eV or more lies 1.27 eV higher.", "Some polarisation reaches 1 per μm at 2.55 eV, and at 2.95 eV all of them do, a spread of 0.40 eV. The first polarisation lies at 18° from b and the last at 29° from a, 77° apart.", "Up to 10 eV, the mean ε₂, smoothed by 0.1 eV, has peaks of 6.7 at 4.7 eV and 6.1 at 6.1 eV.", "The mean index rises by 0.1737 from 656 to 486 nm, for an Abbe number of 8.4, which doesn't count, since the crystal absorbs at or near those wavelengths.", "Sunlight (AM1.5G) offers 7.7 mA/cm² above the band gap of 2.39 eV, of which a film 500 nm thick on a mirror, with no reflection at its front, absorbs 4.3 by direct transitions. With only the radiative loss of a perfect absorber with that gap, a film's efficiency would be 8.1%.", "The remaining notes are on the crystal's structure and ground state.", "The crystal's relaxation moved far from the starting structure."]}, "run_times": {"this_property": ["HSE06 single point with band energies (10 atoms, 36 k-points, bands at 7 k-points): 11 s on 16 vCPUs (AMD EPYC).", "r²SCAN+rVV10 single point with independent-particle optics (10 atoms, 60 k-points, 15-point k-mesh for the optics, 89 bands, k·p interpolation between the k-points): 37 s on 4 vCPUs (Intel Xeon).", "r²SCAN+rVV10 single point with independent-particle optics (10 atoms, 60 k-points, 1 k-point for the optics, 19 empty bands): 39 s on 4 vCPUs (Intel Xeon).", "Together these used 8.0 vCPU-minutes."]}}